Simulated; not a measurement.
{"material": "amorphous SiO₂/largely crystalline HfO₂ with an oxide layer of 75% Nb and 25% Th", "family": "dipole layers between amorphous silica and largely crystalline hafnia", "design": {"dopant": "Nb", "codopant": "Th", "share": 25}, "added_cations_1e14_per_cm2": {"Nb": 5.44, "Th": 1.81}, "method": "Learned potentials made this structure. NEP89 quenched the two films, and PET-MAD relaxed them, and then, with every mass set to 25 u, melted the middle of the stack at 5000 K, held it at 3200 K for 4.5 ps, cooled it to 1400 K in 9 ps and then to 100 K, and relaxed it. r²SCAN at 500 eV (PAW, Γ point, dipole correction) then relaxed it for up to 12 steps, towards 0.12 eV/Å. Atoms tagged 0 stayed where the potentials put them, and those tagged 2 moved as one body. The undoped stacks' and crystalline oxides' values were calculated beforehand in the DFT code, with the same PAW files. A threshold shift is the vacuum step of a blank, which is the same stack with a layer of HfO₂, less this stack's.", "check_against_measurements": "This method missed its check: for six elements, differences between mean shifts were 0.32 V off, where 0.25 was allowed and predicting no change gives 0.44. That supports a large change's direction, and not its size. The other quantities are unchecked. No measured shift was compared for Nb. No measured shift was compared for Th.", "limits": "There is no silicon channel, gate metal or fixed charge, and the layer was put at the interface by hand. The potentials have no explicit long-range electrostatics. PET-MAD's energies favour large dipoles more than r²SCAN's do, so it probably exaggerates differences between layers. The slab's free faces can set its gap. The melt's height is fixed by an assumed volume for each oxide, which the added thickness mostly repeats.", "note": "This is one small glass. Its step scatters from glass to glass by 0.6 to 1.2 V, depending on the layer, so only the mean of many is a prediction. A state's shares are as the DFT code divides it among the atoms, and another division would give other shares.", "zero_of_the_shifts": "The blank only adds HfO₂ to HfO₂, which should shift nothing, yet its vacuum step lies 0.26 ± 0.05 V from that of the stack with no layer, for an unknown cause. So the zero of these shifts is unsure by about that much, and those from the blank were mostly more negative than the measured ones. This layer's mean shift is negative from the blank and positive from the stack with no layer, so the calculation doesn't show which way it moves a threshold.", "threshold_shift_of_all_cells_V": {"mean": -0.131, "standard_error": 0.058, "cells": 126, "mean_from_the_stack_with_no_layer": 0.15}, "r2SCAN": {"vacuum_step_hafnia_less_silica_eV": -0.441, "slab_gap_eV": 3.188, "highest_filled_state_shares": {"O": 0.95, "Si": 0.0, "Hf": 0.05, "Nb": 0.0, "Th": 0.0}, "lowest_empty_state_shares": {"O": 0.33, "Si": 0.03, "Hf": 0.0, "Nb": 0.62, "Th": 0.01}, "threshold_shift_V": -0.107, "largest_force_left_eV_per_angstrom": 0.266, "dopants": {"Nb": {"effective_coordination_number": 4.72, "oxygen_bond_angstrom": 1.921, "share_of_its_oxygens_on_Si": 0.37, "share_of_its_oxygens_on_Hf": 0.52}, "Th": {"effective_coordination_number": 4.37, "oxygen_bond_angstrom": 2.29, "share_of_its_oxygens_on_Si": 0.3, "share_of_its_oxygens_on_Hf": 0.4}}, "Si_O_Si_bridges": 40, "oxygens_on_one_Si": 16, "O_O_bonds": 0}, "structure_from_the_learned_potentials": {"cell_angstrom": [10.5, 10.5, 30.0], "elements": "O O Si Si O O O O O Si O O O Si Si Si O O Si O Si O O Si O Si O Si O O O O O O O Si Si O Si O Si Si Si O O O Si Si O Si O O O O Si O O Si O O O O O O Si O O O O O Si O Hf O O O O Hf Hf Hf O O O O O Hf O Hf O Hf O O O O Hf Hf O O Hf O O O Hf Hf Hf O O O O Hf O O Hf O O Hf Hf O O O O O O O O Hf O Hf O O O O Hf O O O Hf Hf O Hf O O Hf O O O O Nb O O Nb O O O O O Th O O O Nb O O Nb Nb O Th O O O Nb", "tags": "010111000101001111101011001110110110000000100001010000011011101101010011221212221111212121112222121211121222112221121122122111121112122122211212111111111111111111111111111", "positions_angstrom": [[4.548, 9.423, 6.392], [9.814, 3.404, 9.506], [1.286, 8.733, 9.001], [0.641, 2.514, 9.89], [6.747, 2.14, 13.274], [3.811, 0.183, 10.183], [8.358, 1.677, 8.562], [8.595, 7.397, 7.856], [8.01, 4.345, 7.667], [4.244, 6.626, 10.394], [7.079, 8.586, 5.902], [0.649, 1.48, 11.151], [4.397, 6.359, 8.779], [4.321, 5.8, 7.282], [3.754, 9.631, 11.435], [0.998, 10.456, 11.605], [9.077, 3.881, 12.099], [10.356, 6.24, 12.784], [7.875, 3.794, 20.026], [0.946, 1.65, 8.544], [9.345, 7.395, 9.382], [2.76, 8.645, 8.314], [6.018, 1.487, 9.843], [6.232, 5.39, 12.191], [8.089, 6.135, 5.676], [7.242, 4.876, 6.323], [5.036, 9.861, 12.355], [4.368, 1.646, 9.827], [8.443, 2.413, 19.338], [6.336, 0.711, 5.42], [3.652, 8.096, 10.852], [3.328, 5.436, 10.996], [6.229, 2.314, 7.46], [2.453, 10.228, 12.348], [6.544, 4.003, 11.294], [0.662, 1.818, 6.933], [0.393, 9.435, 6.326], [3.767, 2.085, 8.394], [6.037, 2.273, 5.862], [2.039, 2.406, 6.358], [8.977, 3.139, 8.131], [6.831, 1.205, 8.46], [8.242, 5.934, 16.298], [0.237, 0.528, 6.027], [6.647, 10.227, 7.839], [4.456, 2.57, 5.721], [3.451, 2.866, 6.977], [8.692, 9.708, 11.575], [1.895, 8.942, 5.884], [2.909, 3.914, 11.321], [9.952, 2.892, 6.848], [6.951, 3.549, 5.35], [3.434, 4.455, 7.259], [9.718, 8.455, 5.733], [8.378, 7.651, 6.268], [4.056, 2.745, 10.972], [1.723, 3.635, 10.258], [3.227, 8.516, 6.74], [2.398, 10.439, 17.093], [2.661, 3.609, 12.867], [4.665, 10.27, 14.875], [3.613, 6.975, 6.412], [9.052, 6.129, 10.4], [5.68, 6.489, 11.121], [6.135, 9.835, 6.342], [8.891, 8.763, 10.219], [0.512, 7.299, 9.178], [5.274, 5.048, 13.433], [0.296, 9.447, 7.939], [5.799, 5.492, 6.716], [9.103, 5.557, 11.96], [1.297, 9.583, 10.307], [1.482, 0.138, 23.12], [5.316, 8.893, 22.641], [6.646, 7.049, 21.054], [0.113, 0.142, 24.593], [3.597, 7.745, 16.782], [9.319, 1.888, 24.22], [1.481, 7.138, 23.119], [9.319, 8.887, 24.223], [9.379, 8.666, 18.269], [6.054, 1.706, 18.964], [1.348, 3.596, 20.941], [1.483, 8.629, 19.035], [5.362, 7.141, 24.599], [3.182, 7.272, 18.772], [8.173, 0.138, 24.648], [0.174, 5.477, 20.503], [2.593, 1.888, 22.836], [7.764, 7.187, 18.854], [7.9, 0.272, 17.534], [9.195, 0.232, 20.343], [0.114, 7.141, 24.593], [8.173, 3.639, 24.647], [4.066, 8.887, 24.224], [6.73, 7.139, 23.125], [3.982, 7.056, 20.648], [0.066, 5.394, 22.636], [2.326, 0.03, 19.158], [7.841, 1.889, 22.837], [7.149, 9.084, 19.405], [4.097, 3.905, 20.558], [4.976, 2.058, 20.566], [1.481, 3.639, 23.119], [1.106, 1.552, 16.517], [8.173, 7.138, 24.65], [5.362, 0.14, 24.598], [7.842, 5.39, 22.836], [3.972, 9.365, 19.354], [2.553, 3.896, 19.116], [7.844, 8.888, 22.837], [5.362, 3.64, 24.599], [4.065, 5.388, 24.225], [6.875, 5.131, 16.081], [9.298, 6.988, 20.215], [4.066, 1.887, 24.226], [5.456, 8.671, 20.506], [1.32, 5.781, 15.885], [0.067, 8.893, 22.636], [5.315, 5.393, 22.642], [10.167, 3.014, 16.144], [0.113, 3.64, 24.591], [2.921, 3.639, 24.647], [7.454, 9.671, 15.215], [5.653, 7.156, 18.814], [10.338, 2.079, 20.312], [9.131, 5.597, 17.672], [6.731, 0.138, 23.125], [6.162, 0.204, 20.984], [9.194, 4.008, 20.929], [7.226, 5.083, 19.278], [2.921, 0.138, 24.648], [3.098, 9.278, 15.628], [0.066, 1.893, 22.634], [2.595, 8.889, 22.833], [1.111, 7.207, 21.111], [9.318, 5.388, 24.221], [6.73, 3.639, 23.125], [5.315, 1.894, 22.641], [5.312, 5.549, 20.276], [4.313, 3.523, 15.53], [2.92, 7.138, 24.646], [10.464, 8.76, 20.359], [2.594, 5.389, 22.835], [1.692, 5.828, 19.054], [1.23, 0.099, 20.909], [10.226, 0.094, 16.156], [0.431, 6.885, 14.544], [7.605, 9.08, 12.575], [2.253, 1.306, 14.904], [7.669, 2.565, 11.84], [7.758, 7.444, 16.731], [0.744, 1.355, 18.634], [1.935, 8.071, 14.469], [0.194, 3.952, 18.863], [6.57, 3.487, 20.983], [4.007, 2.174, 13.953], [1.976, 3.411, 17.182], [10.18, 9.834, 12.306], [8.291, 0.793, 11.269], [0.222, 4.526, 16.959], [9.418, 5.552, 15.258], [4.021, 5.266, 18.438], [6.166, 9.243, 13.929], [8.9, 9.389, 16.548], [3.29, 1.793, 19.501], [4.82, 5.606, 15.638], [9.834, 8.152, 15.197], [7.689, 5.959, 12.662], [5.492, 7.657, 14.427], [7.514, 0.523, 19.298]]}, "structure_after_r2SCAN": {"cell_angstrom": [10.5, 10.5, 30.0], "elements": "O O Si Si O O O O O Si O O O Si Si Si O O Si O Si O O Si O Si O Si O O O O O O O Si Si O Si O Si Si Si O O O Si Si O Si O O O O Si O O Si O O O O O O Si O O O O O Si O Hf O O O O Hf Hf Hf O O O O O Hf O Hf O Hf O O O O Hf Hf O O Hf O O O Hf Hf Hf O O O O Hf O O Hf O O Hf Hf O O O O O O O O Hf O Hf O O O O Hf O O O Hf Hf O Hf O O Hf O O O O Nb O O Nb O O O O O Th O O O Nb O O Nb Nb O Th O O O Nb", "tags": "010111000101001111101011001110110110000000100001010000011011101101010011221212221111212121112222121211121222112221121122122111121112122122211212111111111111111111111111111", "positions_angstrom": [[4.548, 9.423, 6.392], [9.806, 3.376, 9.515], [1.286, 8.733, 9.001], [0.654, 2.508, 9.889], [6.859, 2.169, 13.149], [3.767, 0.211, 10.12], [8.358, 1.677, 8.562], [8.595, 7.397, 7.856], [8.01, 4.345, 7.667], [4.244, 6.619, 10.38], [7.079, 8.586, 5.902], [0.723, 1.492, 11.162], [4.397, 6.359, 8.779], [4.321, 5.8, 7.282], [3.77, 9.62, 11.332], [1.056, 10.458, 11.602], [9.181, 3.879, 12.034], [10.439, 6.282, 12.469], [7.87, 3.968, 19.46], [0.946, 1.65, 8.544], [9.355, 7.384, 9.344], [2.76, 8.645, 8.314], [6.013, 1.48, 9.839], [6.286, 5.31, 12.091], [8.089, 6.135, 5.676], [7.242, 4.876, 6.323], [5.136, 9.813, 12.117], [4.369, 1.665, 9.824], [8.435, 2.595, 18.777], [6.336, 0.711, 5.42], [3.64, 8.085, 10.788], [3.288, 5.465, 10.967], [6.229, 2.314, 7.46], [2.516, 10.172, 12.316], [6.671, 3.982, 11.116], [0.662, 1.818, 6.933], [0.393, 9.435, 6.326], [3.767, 2.085, 8.394], [6.037, 2.273, 5.862], [2.039, 2.406, 6.358], [8.977, 3.139, 8.131], [6.831, 1.205, 8.46], [8.388, 5.991, 15.921], [0.237, 0.528, 6.027], [6.647, 10.227, 7.839], [4.456, 2.57, 5.721], [3.451, 2.866, 6.977], [8.77, 9.712, 11.467], [1.895, 8.942, 5.884], [2.887, 3.942, 11.292], [9.952, 2.892, 6.848], [6.951, 3.549, 5.35], [3.434, 4.455, 7.259], [9.718, 8.455, 5.733], [8.378, 7.651, 6.268], [4.066, 2.786, 10.957], [1.731, 3.646, 10.204], [3.227, 8.516, 6.74], [2.425, 10.589, 16.681], [2.646, 3.673, 12.836], [4.847, 10.304, 14.631], [3.613, 6.975, 6.412], [8.983, 6.094, 10.275], [5.679, 6.445, 11.092], [6.135, 9.835, 6.342], [8.976, 8.782, 10.127], [0.512, 7.299, 9.178], [5.324, 4.822, 13.279], [0.296, 9.447, 7.939], [5.799, 5.492, 6.716], [9.132, 5.545, 11.832], [1.326, 9.612, 10.281], [1.463, 0.342, 22.533], [5.298, 9.096, 22.054], [6.618, 7.286, 20.422], [0.095, 0.346, 24.006], [3.471, 8.002, 16.355], [9.3, 2.092, 23.634], [1.462, 7.342, 22.532], [9.3, 9.09, 23.636], [9.36, 8.839, 17.847], [6.048, 1.877, 18.353], [1.356, 3.817, 20.404], [1.4, 8.86, 18.497], [5.343, 7.345, 24.012], [2.978, 7.512, 18.275], [8.155, 0.342, 24.062], [0.117, 5.659, 19.908], [2.575, 2.092, 22.25], [7.757, 7.386, 18.367], [8.128, 0.534, 16.972], [9.132, 0.409, 19.808], [0.096, 7.345, 24.007], [8.155, 3.843, 24.06], [4.047, 9.091, 23.637], [6.712, 7.342, 22.538], [3.996, 7.259, 20.039], [0.048, 5.598, 22.049], [2.304, 0.231, 18.671], [7.823, 2.092, 22.25], [7.011, 9.294, 18.699], [4.116, 4.084, 19.989], [5.002, 2.232, 19.983], [1.462, 3.842, 22.533], [1.159, 1.66, 16.014], [8.154, 7.341, 24.063], [5.343, 0.344, 24.011], [7.824, 5.593, 22.249], [3.912, 9.527, 18.834], [2.539, 4.03, 18.614], [7.826, 9.092, 22.25], [5.344, 3.844, 24.012], [4.047, 5.592, 23.638], [7.057, 5.132, 15.773], [9.249, 7.201, 19.78], [4.048, 2.091, 23.639], [5.42, 8.904, 19.934], [1.53, 5.808, 15.422], [0.048, 9.096, 22.05], [5.297, 5.597, 22.055], [10.23, 3.113, 15.653], [0.095, 3.844, 24.005], [2.902, 3.843, 24.06], [7.583, 9.75, 14.867], [5.691, 7.195, 18.088], [10.319, 2.242, 19.752], [9.294, 5.732, 17.307], [6.712, 0.341, 22.539], [6.141, 0.394, 20.41], [9.174, 4.196, 20.377], [7.222, 5.261, 18.73], [2.903, 0.342, 24.061], [3.066, 9.59, 15.092], [0.048, 2.097, 22.048], [2.576, 9.092, 22.246], [1.142, 7.37, 20.491], [9.299, 5.592, 23.635], [6.711, 3.843, 22.538], [5.296, 2.098, 22.054], [5.285, 5.744, 19.687], [4.461, 3.789, 15.576], [2.902, 7.342, 24.06], [10.403, 8.962, 19.84], [2.575, 5.592, 22.248], [1.568, 5.957, 18.39], [1.169, 0.318, 20.378], [10.367, 0.17, 15.537], [0.641, 6.935, 14.168], [7.661, 9.01, 12.369], [2.517, 1.29, 14.554], [7.795, 2.571, 11.72], [7.856, 7.509, 16.246], [0.697, 1.446, 18.08], [2.072, 8.128, 13.99], [0.237, 3.963, 18.366], [6.567, 3.651, 20.406], [4.316, 2.591, 13.903], [2.02, 3.475, 16.702], [10.223, 9.832, 12.267], [8.379, 0.783, 11.152], [0.312, 4.62, 16.474], [9.582, 5.595, 14.902], [3.941, 5.475, 17.931], [6.216, 9.224, 13.677], [9.047, 9.494, 16.057], [3.275, 1.982, 18.996], [5.007, 5.906, 15.735], [10.065, 8.161, 14.961], [7.727, 5.911, 12.575], [5.605, 7.605, 14.14], [7.524, 0.709, 18.656]]}, "run_times": ["melt and quench of 2 cells with the learned potential PET-MAD, 64 runs (171 atoms): 2,318 to 5,538 s each on 4 vCPUs (AMD EPYC, Intel Xeon).", "r²SCAN relaxation, 128 runs (171 atoms): 137 to 704 s each on 16 vCPUs (AMD EPYC, Intel Xeon).", "HSE06 single point, 4 runs (171 atoms): 494 to 1,164 s each on 16 vCPUs (AMD EPYC, Intel Xeon)."]}